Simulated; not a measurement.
{"formula": "Sc4B3C4", "space_group": "Cmmm", "property": "electric field gradients and quadrupole couplings", "method": {"name": "r²SCAN", "program": "dft", "known_error": "In our tests on 74 crystals, 83 quadrupole couplings of various elements lay typically 10% from the measured ones, and within 25% four times in five, though small ones can be far off."}, "notes": ["The gradients are for atoms at rest. Vzz is the tensor's principal value of largest size. A coupling is the size of eQVzz/h, for the isotope's tabulated quadrupole moment Q (Stone, IAEA, INDC(NDS)-0833, 2021). A site's number counts its element's sites in the structure's order."], "values": {"sites": {"Sc1": {"Vzz_1e21_V_per_m2": 3.87, "asymmetry": 0.06, "isotope": "45Sc", "quadrupole_coupling_size_MHz": 20.6, "highest_NQR_line_MHz": 4.4}, "Sc2": {"Vzz_1e21_V_per_m2": 4.34, "asymmetry": 0.08, "isotope": "45Sc", "quadrupole_coupling_size_MHz": 23.1, "highest_NQR_line_MHz": 4.94}, "B1": {"Vzz_1e21_V_per_m2": -3.06, "asymmetry": 0.02, "Vzz_axis": "along b (towards a neighbouring C)", "isotope": "11B", "quadrupole_coupling_size_MHz": 3.0, "highest_NQR_line_MHz": 1.5}, "B2": {"Vzz_1e21_V_per_m2": -1.83, "asymmetry": 0.64, "Vzz_axis": "along b (towards a neighbouring C)", "isotope": "11B", "quadrupole_coupling_size_MHz": 1.79, "highest_NQR_line_MHz": 0.956}, "C1": {"Vzz_1e21_V_per_m2": -0.66, "asymmetry": 0.05}, "C2": {"Vzz_1e21_V_per_m2": -2.44, "asymmetry": 0.13}}}, "structure": {"cell": {"a": 3.254, "b": 22.945, "c": 3.323}, "sites": [["Sc", "4i", 0, 0.1727, 0], ["Sc", "4j", 0, 0.4271, 0.5], ["B", "2a", 0, 0, 0], ["B", "4j", 0, 0.27, 0.5], ["C", "4i", 0, 0.0635, 0], ["C", "4j", 0, 0.335, 0.5]], "relaxed_in": "r²SCAN", "starting_structure": "a guess, made by putting other elements into another crystal's structure, and relaxing or resizing it with learned potentials"}, "ground_state": {"method": "r²SCAN", "program": "dft", "energy_above_hull_meV_per_atom": 24, "magnetic_order": "none"}, "notes_on_the_results": {"notes": ["By Löwdin's projections, B1's p orbital along the axis of Vzz holds 0.93 electrons, and the two across it 0.74 each on average; B2's p orbital along the axis of Vzz holds 0.89 electrons, and the two across it 0.81 each on average. These counts move charge from anions to cations, so they compare only between sites with like neighbours, and to about 0.03 electron. In our tests an imbalance of under 0.2 electron followed the gradient poorly.", "At Sc1, Sc2, C1 and C2, a coarser mesh of k-points may change the gradient by up to a quarter, or by 0.04 × 10²¹ V/m² where it is small.", "The remaining notes are on the crystal's structure and ground state.", "The crystal's relaxation began in space group P-1 with 11 atoms in the primitive cell, and ended within 0.03 Å of the higher symmetry of space group Cmmm."]}, "run_times": {"this_property": ["r²SCAN single point with electric field gradients, 2 runs (11 atoms): 13 s (720 k-points) and 23 s (1,560 k-points) on 16 vCPUs (AMD EPYC).", "r²SCAN single point (11 atoms, 720 k-points): 18 s on 16 vCPUs (AMD EPYC).", "Together these used 14 vCPU-minutes."]}}